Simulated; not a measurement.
{"property": "XPS core-level shifts at a defect", "host": "4H-SiC", "formula": "SiC", "space_group": "P6_3mc", "defect": "Ta on a site of Si", "symbol": "Ta_Si(+1)", "charge": 1, "series": ["Core-level shifts of the host's atoms around a guest on a site of Si in 4H-SiC"], "method": "Every value is calculated by DFT, and not measured, in the plane-wave PAW program VASP 6.6.1. The cell has 160 sites, on a lattice from r²SCAN in our DFT code, with one mean-value k-point, a cutoff of 410 eV and the PAW files C, Si_GW and Ta_pv. The start is the lowest state of this charge in an earlier search of many sites, shapes and spins, in r²SCAN and HSE06. Its relaxation is in the meta-GGA r²SCAN, as a closed shell. That state's bonds, charges and core levels are used to choose at most three atoms, within 5.5 Å of the defect. On that structure, r²SCAN, the screened hybrid HSE06 and the GGA PBEsol give each one's binding energy as the difference of two total energies (ΔSCF), without and with a whole core hole. Its electron leaves the cell, the valence electrons relax, and the atoms and the other core electrons are held. The hole has no spin, and there is no spin–orbit coupling. Such an energy holds a constant of the PAW file, so only its shift is given, from a reference in the same supercell. Our own code aligns each cell with the perfect one by its far atoms' core levels, and takes out the potential of a charged defect's images, as Kumagai and Oba's point charges (Phys. Rev. B 89, 195205) in the crystal's calculated static permittivity. Bader charges are from critic2, with the smooth valence density summed in the whole density's basins, so they can differ from all-electron ones. The warm-ups start from neutral atoms' density, which in a charged cell draws a harmless warning from VASP's mixer (BRMIX).", "definitions": "A positive shift is to a higher binding energy. It's that between two peaks of one sample, with one Fermi level, in the limit of few defects. A defect that moves the Fermi level also moves all the peaks together, which isn't counted. A charged defect's own potential is counted, with no screening by free carriers or by a nearby defect of the other sign. The initial-state part is from the Kohn–Sham core level in the ground state, and the screening part is the rest, which is negative where the electrons screen the hole better than at the reference. The final state is the one that an SCF with a closed shell reached, and there are no satellites, widths or intensities. Few atoms lie beside a dilute defect, so a shift doesn't show that its peak could be seen. A small v is a vacancy.", "lab_check": "This method missed its lab check, whose mark was a mean miss of 25%. On 36 shifts of a host's atom with one or two known bonds changed, r²SCAN's mean miss was 0.63 eV, or 56% of the measured shifts' mean size (59% in HSE06 and 52% in PBEsol). Of the 34 that were measured at 0.3 eV or more, it gave 33 the right sign and 1 almost no shift, but it gave the smaller shift of Si–H in silicon the wrong sign. All are lines of O, C, Si, Ge or As, so no metal's line was checked, and none was measured at a lone defect in a bulk crystal. They are of the same bond at a surface, at an interface or in a film, where its strain, screening and charge differ. Our shift was too large in 13 of the 14 where our defect was charged (mostly O–H), and too small in 15 of the 22 where it was neutral. On 6 shifts between two forms of a guest, mostly in heavily doped or implanted samples, r²SCAN's mean miss was 2.55 eV (89%), with every sign right. Most of that miss is from two shifts in SiO₂ between forms of opposite charge, which it made about 2.5 times too large.", "known_error": "In our tests in r²SCAN, a cell about twice as large moved 35 shifts at 16 charged defects by a mean 0.02 eV (1.5% of their mean size) and at most 0.08, and 12 shifts at 6 neutral ones by a mean 0.04 eV (6%) and at most 0.15, at a deep defect in silicon. A cutoff of 600 eV with harder PAW files for the light elements moved 20 shifts by a mean 0.01 eV (0.7%). Like atoms' core levels in the perfect cells differ by up to 0.04 eV, and mostly by under 0.01, so a shift of under 0.1 eV means little. Searching 47 defects again, with three times the random moves, found a state that was over 0.1 eV lower at 5 of their 154 stable charges (3%), all in oxides.", "notes": ["Ta's own line isn't given, as this defect is the reference for Ta's other forms in this crystal.", "In our tests on a few gas molecules, the frozen core of this PAW file for Si made Si 2p shifts about 10% larger than all-electron ΔSCF's in PySCF with bonds to F or Cl, and about 20% with bonds to O."], "lines": [{"line": "C 1s", "atom": "C2", "which": "the C whose bonds the defect changes most, or one of several such, which is on or near a site of its own, 2.0 Å from the nearest part of the defect", "neighbours_in_r²SCAN": "3 Si at 1.88 to 1.89 Å and 1 Ta at 2.02 Å", "Bader_charge_in_r²SCAN_e": -2.44, "against": "the line of C on the same kind of site in the perfect crystal", "shift_eV": {"r²SCAN": 0.3, "HSE06": 0.32, "PBEsol": 0.29}, "shift_from_the_mean_line_of_all_its_sites_eV": {"r²SCAN": 0.27, "HSE06": 0.29, "PBEsol": 0.27}, "agreement_between_methods": "The three methods agree on the sign. They span 0.03 eV, or 10% of their mean size.", "parts_in_r²SCAN_eV": {"initial_state": 0.45, "screening": -0.15}, "alignment_and_images_included_in_r²SCAN_eV": 0.33, "reference_sites_in_r²SCAN": [{"is_this_atom's": true, "share": 0.5, "neighbours": "4 Si at 1.88 to 1.90 Å", "Bader_charge_e": -2.73, "shift_from_the_mean_eV": -0.03}, {"share": 0.5, "neighbours": "4 Si at 1.89 Å", "Bader_charge_e": -2.73, "shift_from_the_mean_eV": 0.03}]}, {"line": "C 1s", "atom": "C6", "which": "of the C at and around the defect, the one with the largest initial-state shift, which is on or near a site of its own, 3.1 Å from the nearest part of the defect", "neighbours_in_r²SCAN": "4 Si at 1.90 to 1.92 Å", "Bader_charge_in_r²SCAN_e": -2.72, "against": "the line of C on the same kind of site in the perfect crystal", "shift_eV": {"r²SCAN": 0.58, "HSE06": 0.6, "PBEsol": 0.56}, "shift_from_the_mean_line_of_all_its_sites_eV": {"r²SCAN": 0.61, "HSE06": 0.62, "PBEsol": 0.59}, "agreement_between_methods": "The three methods agree on the sign. They span 0.04 eV, or 7% of their mean size.", "parts_in_r²SCAN_eV": {"initial_state": 0.68, "screening": -0.1}, "alignment_and_images_included_in_r²SCAN_eV": 0.33, "reference_sites_in_r²SCAN": [{"share": 0.5, "neighbours": "4 Si at 1.88 to 1.90 Å", "Bader_charge_e": -2.73, "shift_from_the_mean_eV": -0.03}, {"is_this_atom's": true, "share": 0.5, "neighbours": "4 Si at 1.89 Å", "Bader_charge_e": -2.73, "shift_from_the_mean_eV": 0.03}]}, {"line": "Si 2p", "atom": "Si17", "which": "of the Si at and around the defect, the one with the largest initial-state shift, which is on or near a site of its own, 3.2 Å from the nearest part of the defect", "neighbours_in_r²SCAN": "4 C at 1.88 to 1.90 Å", "Bader_charge_in_r²SCAN_e": 2.73, "against": "the line of Si on the same kind of site in the perfect crystal", "shift_eV": {"r²SCAN": 0.47, "HSE06": 0.48, "PBEsol": 0.45}, "shift_from_the_mean_line_of_all_its_sites_eV": {"r²SCAN": 0.49, "HSE06": 0.5, "PBEsol": 0.47}, "agreement_between_methods": "The three methods agree on the sign. They span 0.03 eV, or 6% of their mean size.", "parts_in_r²SCAN_eV": {"initial_state": 0.5, "screening": -0.03}, "alignment_and_images_included_in_r²SCAN_eV": 0.32, "reference_sites_in_r²SCAN": [{"share": 0.5, "neighbours": "4 C at 1.88 to 1.89 Å", "Bader_charge_e": 2.74, "shift_from_the_mean_eV": -0.02}, {"is_this_atom's": true, "share": 0.5, "neighbours": "4 C at 1.89 to 1.90 Å", "Bader_charge_e": 2.73, "shift_from_the_mean_eV": 0.02}]}], "structure_in_r²SCAN": {"shape": "One Ta lies on a 4-fold site of Si, with 4 C at 2.02 to 2.03 Å. The site of Si that holds Ta is of kind 1 of 2, which has 4 C at 1.88 to 1.89 Å in the perfect crystal.", "largest_force_eV_per_Å": 0.01, "triplet_above_the_closed_shell_at_this_structure_and_k_point_eV": 2.72, "nearest_and_most_shifted_atoms": {"columns": "atom, x, y and z (Å from the defect's middle), Bader charge (e), and initial-state shift (eV; C 1s and Si 2p) from its own site in the perfect crystal, or for one of the defect's own atoms from its reference", "rows": ["Ta1 0.000 0.000 0.000 +2.06 –", "C2 -1.665 0.964 -0.610 -2.44 +0.45", "C3 0.001 -1.924 -0.611 -2.44 +0.45", "C4 1.668 0.965 -0.610 -2.44 +0.43", "C5 0.000 0.004 2.035 -2.45 +0.49", "C6 0.000 0.002 -3.052 -2.72 +0.68", "Si7 0.001 -1.815 -2.497 +2.74 +0.50", "Si8 -1.573 0.910 -2.497 +2.74 +0.50", "Si9 1.575 0.911 -2.497 +2.73 +0.50", "Si10 1.571 -2.704 0.067 +2.74 +0.47", "Si11 -1.558 2.716 0.068 +2.74 +0.47", "Si12 -1.571 -2.709 0.066 +2.74 +0.49", "Si13 -3.134 -0.004 0.066 +2.74 +0.49", "Si14 3.134 -0.002 0.067 +2.74 +0.48", "Si15 1.562 2.718 0.066 +2.74 +0.48", "Si16 1.565 -0.899 2.603 +2.73 +0.50", "Si17 -1.566 -0.901 2.602 +2.73 +0.50", "Si18 0.000 1.811 2.602 +2.73 +0.49"]}, "primitive_cell_Å": ["3.0779 0.0000 0.0000", "-1.5390 2.6655 0.0000", "0.0000 0.0000 10.0772"], "supercell_matrix": [[0, 4, 0], [2, -1, -1], [-5, -2, 0]], "nearest_image_Å": 12.3}, "run_times": ["r²SCAN relaxation in VASP, with core levels and a triplet's single point (160 atoms): 497 s on 16 vCPUs (AMD EPYC).", "r²SCAN relaxation of the perfect cell in VASP, with core levels and Bader charges (160 atoms): 369 s on 16 vCPUs (AMD EPYC).", "r²SCAN single point in VASP, and its Bader charges in critic2, 2 runs (160 atoms): 141 to 228 s each on 16 vCPUs (AMD EPYC).", "r²SCAN single points without a core hole and with each, in VASP, from a semilocal warm-up, 3 runs (160 atoms): 379 to 752 s each on 16 vCPUs (AMD EPYC).", "HSE06 single point without a core hole, in VASP, from a semilocal warm-up, 2 runs (160 atoms): 586 to 651 s each on 16 vCPUs (AMD EPYC).", "HSE06 single point with a core hole, in VASP, from a semilocal warm-up, 7 runs (160 atoms): 397 to 870 s each on 16 vCPUs (AMD EPYC).", "PBEsol single points without a core hole and with each, in VASP, from a semilocal warm-up, 3 runs (160 atoms): 191 to 425 s each on 16 vCPUs (AMD EPYC).", "PBEsol single point without a core hole, in VASP, from a semilocal warm-up (160 atoms): 72 s on 16 vCPUs (AMD EPYC)."]}